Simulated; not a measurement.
{"formula": "Rb4OIBr", "space_group": "Cmcm", "property": "relaxed structure and formation energy", "method": {"name": "r²SCAN+rVV10", "program": "dft"}, "notes": ["A learned potential took the relaxation's first steps, and DFT finished it. No distortion of lower symmetry was looked for, except any that an order of spins or orbitals brings, so the crystal may be unstable against one.", "The values with spin–orbit coupling rest on a further run, with no atom moved. All the others leave it out.", "The hull is built from a list of measured and predicted phases of these elements, in the same method. Most of those were relaxed by a learned potential and then loosely by DFT, which in a few left the potential's cell as it was.", "A label such as Rb1 counts that element's sites, in the structure's order.", "The formation energy is relative to bcc Rb, O₂ molecules, solid I₂ and solid Br₂.", "Our list of phases has no other structure of this formula, so none was compared."], "caution": "Some of these results are doubtful; see the notes after them.", "values": {"formation_energy_eV_per_atom": -1.552, "energy_above_hull_meV_per_atom": 16, "cohesive_energy_eV_per_atom": 2.85, "band_gap_eV": 1.01, "gap_is_direct": true, "least_direct_gap_eV": 1.01, "density_g_per_cm3": 3.6, "volume_Å3_per_atom": 37.18, "magnetic_order": "none", "formation_energy_with_spin_orbit_eV_per_atom": -1.548, "band_gap_with_spin_orbit_eV": 1.01, "least_direct_gap_with_spin_orbit_eV": 1.01, "dimensions_of_bonding": 3, "is_polar": false, "nearest_neighbours_Å": {"Rb–O": 2.66, "Rb–Br": 3.62, "Rb–I": 3.62}, "neighbours": {"Rb1": "1 O at 2.69 Å, 3 Br (1 at 3.62 and 2 at 3.86 Å), 2 I at 3.84 Å and 4 Rb at 3.87 Å [RbOBr₃I₂ octahedron, uneven bonds, angles 85 to 95°]", "Rb2": "1 O at 2.66 Å, 3 I (1 at 3.62 and 2 at 3.84 Å), 4 Rb at 3.76 Å and 2 Br at 3.84 Å [RbOI₃Br₂ octahedron, uneven bonds]", "Rb3": "2 O at 2.72 Å (180° apart), 2 Br at 3.66 Å, 8 Rb (2 at 3.76, 4 at 3.84 and 2 at 3.87 Å) and 2 I at 3.76 Å [RbO₂Br₂I₂ octahedron, angles 86 to 94°]", "O": "6 Rb (1 at 2.66, 1 at 2.69 and 4 at 2.72 Å)", "I": "9 Rb (1 at 3.62, 4 at 3.76 and 4 at 3.84 Å)", "Br": "9 Rb at 3.62 to 3.86 Å"}, "lowest_mixture_of_other_formulas": [{"formula": "Rb6OBr4", "space_group": "R-3c", "share_of_atoms": 0.393, "formation_energy_eV_per_atom": -1.77, "structure_is_from": "the Materials Project"}, {"formula": "Rb3OI", "space_group": "P6_3/mmc", "share_of_atoms": 0.357, "formation_energy_eV_per_atom": -1.397}, {"formula": "Rb4OI2", "space_group": "I4/mmm", "share_of_atoms": 0.25, "formation_energy_eV_per_atom": -1.497, "structure_is_from": "the Materials Project"}], "energy_above_that_mixture_meV_per_atom": 16}, "structure": {"cell": {"a": 7.681, "b": 17.624, "c": 7.69}, "sites": [["Rb", "4c", 0, 0.0939, 0.25], ["Rb", "4c", 0, 0.3973, 0.25], ["Rb", "8d", 0.25, 0.25, 0], ["O", "4c", 0, 0.2463, 0.25], ["I", "4c", 0, 0.6026, 0.25], ["Br", "4c", 0, 0.8888, 0.25]], "relaxed_in": "r²SCAN+rVV10", "before_relaxation": {"source": "a calculated one from the Alexandria database", "space_group": "Cmcm", "cell": {"a": 7.907, "b": 18.03, "c": 7.914}, "sites": [["Rb", "4c", 0, 0.0962, 0.25], ["Rb", "4c", 0, 0.3975, 0.25], ["Rb", "8d", 0.25, 0.25, 0], ["O", "4c", 0, 0.2476, 0.25], ["I", "4c", 0, 0.6031, 0.25], ["Br", "4c", 0, 0.8896, 0.25]]}}, "notes_on_the_results": {"notes": ["No moments survive from a start with parallel spins.", "The band gap is direct, at Γ.", "At its size, the gap in r²SCAN+rVV10 is typically 20 to 40% too narrow, by our tests, and can be under half the real one."], "on_the_method": {"known_error": "On compounds with a large volume per atom in our tests, it missed measured formation enthalpies by 0.06 eV per atom and volumes by 1.7% on average. Its competing phases and elements may have used any of our builds. Put on one zero, their energies agreed within 0.13 meV per atom in nine of ten, but about one magnetic run in fifty ended in another state."}}, "run_times": {"relaxation_and_ground_state": ["The learned potential PET-MAD, first guess at the structure, which DFT may not use (14 atoms): 14 s on 4 vCPUs (Intel Xeon).", "r²SCAN+rVV10 single point, 2 runs (14 atoms): 6 s (3×3×3 k-mesh) and 14 s (16 k-points, spin-polarised) on 4 vCPUs (AMD EPYC).", "r²SCAN+rVV10 relaxation, 2 runs (14 atoms): 8 s (36 k-points, 6 steps) and 13 s (90 k-points, 2 steps) on 16 vCPUs.", "r²SCAN+rVV10 single point with band energies (14 atoms, 3×3×3 k-mesh, bands at 47 k-points): 14 s on 16 vCPUs (Intel Xeon).", "r²SCAN+rVV10 single point with band energies (14 atoms, 3×3×3 k-mesh, bands at 4 k-points): 7 s on 4 vCPUs (AMD EPYC).", "r²SCAN+rVV10+SOC single point with band energies (14 atoms, 3×3×3 k-mesh, bands at 10 k-points): 25 s on 16 vCPUs (Intel Xeon).", "Together these used 19 vCPU-minutes."]}}